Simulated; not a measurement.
{"formula": "CuCd3Cl8", "space_group": "C2/m", "property": "one free layer's structure and bands, and the energy to peel it off the crystal", "method": {"name": "r²SCAN+rVV10, with HSE06 for the gap that is marked so", "program": "dft", "known_error": "Layers with moments or a Hubbard U are all but untested against measurement, and in our tests of r²SCAN+rVV10 on others its exfoliation energies lay within the wide scatter of measurements for three crystals and 35% under the one measurement for a fourth, the gaps of 11 monolayers were on average a fifth narrower than tunnelling spectra give on a substrate (which itself narrows them), and the ionisation energies of three dichalcogenides were within 0.15 eV of the usual values on a substrate, so that with the narrow gaps their affinities came out 0.4 to 0.6 eV too large, while wide-gap BN's ionisation energy was 1.5 eV too small. Those tests were all without HSE06."}, "notes": ["The gap is called direct or indirect in the zone of the layer's magnetic cell.", "X lies along the layer's a, and Y along its b.", "The layer's values leave out spin–orbit coupling.", "The free layer keeps the order of spins that it has within the crystal, and no other was tried.", "The shortest contact between the crystal's layers is Cl–Cl.", "The layer was relaxed with about 14 Å of vacuum between its images, keeping its symmetry, and wasn't tested for distortions or unstable vibrations. Its cell is converged to about 0.3% by its stress, with any steps made between relaxations in fixed cells.", "The space group and the ground state are the bulk crystal's, as are the sizes of the errors in the later notes, though their warnings about the method hold for the layer too.", "The remaining notes are on the crystal's structure and ground state.", "Without a U, the gap in r²SCAN+rVV10 of a compound with moments on an open d shell can be several times too narrow.", "r²SCAN+rVV10 can choose the wrong magnetic order, or give one to a crystal that really has none."], "caution": "Some of these results are doubtful; see the notes after them.", "values": {"exfoliation_energy_meV_per_Å2": 12.5, "exfoliation_energy_meV_per_atom": 51, "layer_band_gap_eV": 0.65, "layer_gap_is_direct": null, "layer_least_direct_gap_eV": 0.65, "layer_least_direct_gap_at": "Y", "layer_band_gap_hse06_eV": 2.59, "layer_ionisation_energy_eV": 7.35, "layer_electron_affinity_eV": 6.7, "layer_magnetic_order": "antiferromagnetic", "layer_thickness_between_outermost_nuclei_Å": 2.95, "layer_strain_when_freed_percent": {"least": -0.3, "greatest": -0.2}, "layer_spacing_in_the_crystal_Å": 5.8, "shortest_contact_between_layers_Å": 3.58}, "structure": {"free_layer": {"layer_group_in_its_standard_setting": "c2/m11", "cell": {"a": 7.574, "b": 12.872, "gamma": 90.0}, "columns": ["element", "x", "y", "height_Å", "moment_within_its_sphere_μB"], "atoms": [["Cu", 0.0, 0.0, 0.0, 0.61], ["Cu", 0.5, 0.5, 0.0, -0.61], ["Cd", 0.0, 0.5, 0.0, 0.0], ["Cd", 0.25, 0.25, 0.0, 0.0], ["Cd", 0.25, 0.75, 0.0, 0.0], ["Cd", 0.5, 0.0, 0.0, 0.0], ["Cd", 0.75, 0.25, 0.0, 0.0], ["Cd", 0.75, 0.75, 0.0, 0.0], ["Cl", 0.0, 0.3312, -1.473, 0.0], ["Cl", 0.5, 0.8312, -1.473, 0.0], ["Cl", 0.2441, 0.0824, -1.424, 0.04], ["Cl", 0.2559, 0.5824, -1.424, -0.04], ["Cl", 0.7441, 0.5824, -1.424, -0.04], ["Cl", 0.7559, 0.0824, -1.424, 0.04], ["Cl", 0.0, 0.8567, -1.35, 0.08], ["Cl", 0.5, 0.3567, -1.35, -0.08], ["Cl", 0.0, 0.1433, 1.35, 0.08], ["Cl", 0.5, 0.6433, 1.35, -0.08], ["Cl", 0.2441, 0.9176, 1.424, 0.04], ["Cl", 0.2559, 0.4176, 1.424, -0.04], ["Cl", 0.7441, 0.4176, 1.424, -0.04], ["Cl", 0.7559, 0.9176, 1.424, 0.04], ["Cl", 0.0, 0.6688, 1.473, 0.0], ["Cl", 0.5, 0.1688, 1.473, 0.0]], "relaxed_in": "r²SCAN+rVV10"}, "bulk_crystal": {"cell": {"a": 12.898, "b": 7.594, "c": 7.318, "beta": 127.57}, "sites": [["Cu", "2a", 0, 0, 0], ["Cd", "2b", 0, 0.5, 0], ["Cd", "4e", 0.25, 0.25, 0], ["Cl", "4i", 0.2235, 0, 0.2318], ["Cl", "4i", 0.2446, 0, 0.7504], ["Cl", "8j", -0.0027, 0.2444, 0.7551]], "relaxed_in": "r²SCAN+rVV10", "starting_structure": "a calculated one from the Alexandria database"}}, "ground_state": {"method": "r²SCAN+rVV10", "program": "dft", "energy_above_hull_meV_per_atom": 30, "magnetic_order": "antiferromagnetic"}, "notes_on_the_results": {"notes": ["The layer's gap comes out indirect, with its valence top at Γ and its conduction bottom at Y, but by under 0.1 eV, too little for the method to settle.", "In HSE06, by the DFT code, at the same positions and without spin–orbit coupling, the layer's gap is 2.59 eV. The crystal's gap in HSE06 is 2.45 eV.", "The cell given is the layer's magnetic one, with 2 times the area of its chemical cell."]}, "run_times": {"this_property": ["r²SCAN+rVV10 single point, 9 runs (24 atoms, spin-polarised): from 23 s to 45 s (both of those: 84 k-points) on 16 vCPUs (Intel Xeon), summing to 5.3 min.", "r²SCAN+rVV10 relaxation in a fixed cell, 4 runs (24 atoms, 12 k-points, spin-polarised, cell with vacuum): from 16 s (4 steps) to 73 s (5 steps) on 16 vCPUs, summing to 3.6 min.", "r²SCAN+rVV10 single point with band energies, 2 runs (24 atoms, 12 k-points, spin-polarised, cell with vacuum): 2.3 min (bands at 38 k-points) and 2.4 min (bands at 43 k-points) on 16 vCPUs (Intel Xeon).", "HSE06 single point with band energies (24 atoms, 4 k-points, bands at 2 k-points, spin-polarised, cell with vacuum): 1.8 min on 32 vCPUs (Intel Xeon).", "HSE06 single point (24 atoms, 18 k-points, spin-polarised): 40 s on 32 vCPUs (Intel Xeon).", "Together these used 4.9 vCPU-hours."]}}